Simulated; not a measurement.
{"formula": "KCu2F8", "space_group": "I422", "property": "band gap", "method": {"name": "HSE06, without phonons or spin–orbit coupling", "program": "dft", "known_error": "In our tests HSE06 and r²SCAN disagreed on which magnets are half-metals, as on Co₂MnSi and Co₂FeSi, and we have no test of one spin's gap against measurement."}, "notes": ["HSE06 exaggerates a metal's splitting of the spins, and can make a half-metal of one that really has no such gap, or no moments.", "The calculation keeps the crystal's symmetry, so it could miss a gap that needs orbitals or charges to order, or atoms to pair.", "The remaining notes are on the crystal's structure and ground state.", "Without a U, r²SCAN can turn an insulating oxide or halide with moments into a metal.", "r²SCAN can give a metal moments that are too large, or that the real one lacks, and can choose the wrong order."], "caution": "The crystal's structure or ground state is in some doubt; see the notes after the results.", "structure": {"cell": {"a": 5.34, "c": 12.289}, "sites": [["K", "2a", 0, 0, 0], ["Cu", "4d", 0, 0.5, 0.25], ["F", "16k", 0.1659, 0.3366, 0.6514]], "relaxed_in": "r²SCAN", "starting_structure": "a calculated one from the Alexandria database"}, "values": {"band_gap_eV": 0.0, "gap_of_one_spin_eV": 4.16, "sizes_of_the_largest_moments_within_atomic_spheres_μB": {"Cu": 0.13}}, "ground_state": {"method": "r²SCAN", "program": "dft", "energy_above_hull_meV_per_atom": 142, "band_gap_eV": 0.0, "magnetic_order": "ferromagnetic", "kind_of_order_is_decided_in_this_method": false}, "notes_on_the_results": {"notes": ["The bands touch, cross or nearly do, so any gap is under 0.05 eV.", "The band edges aren't followed once the gap has closed, so how far the bands overlap or have crossed is unknown.", "It is a half-metal in HSE06: the majority spin has a gap of 4.16 eV, with the Fermi level about 0.8 eV above the gap's lower edge.", "In r²SCAN it is a half-metal too.", "The remaining notes are on the crystal's structure and ground state.", "The magnetic order is undecided, since the lowest states are too close to rank with confidence.", "The ground state's Fermi level lies about 0.2 eV below a gap of about 1.7 eV, with 1 hole between them for every 11 atoms."]}, "run_times": {"this_property": ["HSE06 single point with band energies (11 atoms, 75 k-points, bands at 11 k-points, spin-polarised): 57 s on 16 vCPUs (Intel Xeon).", "PBEsol+U single point (11 atoms, 16 k-points, spin-polarised): 5 s on 4 vCPUs (Intel Xeon).", "HSE06 single point (11 atoms, 75 k-points, spin-polarised): 31 s on 16 vCPUs (Intel Xeon).", "Together these used 24 vCPU-minutes."]}}